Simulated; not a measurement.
{"formula": "SrIn0.25Y1.75O4", "space_group": "Pnma", "property": "random alloy", "of": {"alloy": "Sr(In1-xYx)2O4", "x": 0.875}, "method": {"name": "r²SCAN on a special quasirandom cell of 112 atoms, at 0 K and without the entropy of mixing; the gap is HSE06's without spin–orbit coupling, self-consistent on one k-point, plus what a dense mesh adds in the end members, and with degenerate band edges averaged", "program": "The DFT code, and icet 4.0 for the arrangement", "known_error": "In our tests on crystals other than halides to which it gave 4 to 6 eV, HSE06 missed 14 measured band gaps by 0.4 eV on average, nearly always too narrow, and 28 edges of absorption by as much, either way."}, "notes": ["In our tests two codes' mixing energies differed by up to 1.3 meV per atom, which here would be 0.04 eV in the interaction parameter.", "The cell holds only 4 In atoms, so it is a rough stand-in for a random alloy, above all for the bowing.", "The distances are means over each shared site's 6 nearest atoms.", "In is spread evenly over 2 kinds of site, though real atoms may prefer one."], "caution": "Some of these results are doubtful; see the notes after them.", "structure": {"cell": {"a": 10.059, "b": 3.391, "c": 11.872}, "sites": [["Sr", "4c", 0.2471, 0.25, 0.1497], [{"In": 0.125, "Y": 0.875}, "4c", 0.0762, 0.25, 0.3879], [{"In": 0.125, "Y": 0.875}, "4c", 0.0775, 0.25, 0.8899], ["O", "4c", 0.0761, 0.25, 0.5768], ["O", "4c", 0.2888, 0.25, 0.8262], ["O", "4c", 0.375, 0.25, 0.5204], ["O", "4c", 0.4846, 0.25, 0.2834]], "relaxed_in": "r²SCAN", "starting_structure": "one between the relaxed SrIn2O4 and SrY2O4, both begun in the structure of SrIn2O4, which is a measured one from the Crystallography Open Database"}, "values": {"band_gap_eV": 5.25, "band_gap_with_spin_orbit_eV": 5.25, "gap_type": "direct", "valence_top_at": "Γ", "conduction_bottom_at": "Γ", "end_members_gaps_in_this_structure_eV": {"SrIn2O4": 3.46, "SrY2O4": 5.31}, "mixing_energy_meV_per_atom": 7.3, "interaction_parameter_eV_per_shared_site": 0.234, "formation_energy_eV_per_atom": -3.446, "density_g_per_cm3": 5.51, "volume_Å3_per_atom": 14.46, "volume_above_vegards_law_percent": 0.1, "mean_nearest_neighbour_distances_Å": {"In–O": 2.24, "Y–O": 2.29}}, "ground_state": {"method": "r²SCAN", "program": "dft", "energy_above_hull_meV_per_atom": 7}, "notes_on_the_results": {"notes": ["The gap lies 0.2 eV above the line between the end members', and may be too wide by about as much, since so small a cell lacks the larger clusters that would narrow it. The bowing is in the same doubt.", "The bowing is of the gap at Γ, which is 3.52 eV in SrIn2O4 and 5.31 in SrY2O4.", "The structure is the supercell's average, in SrIn2O4's symmetry, and the atoms lie up to 0.11 Å from its sites. A learned potential took the relaxation's first steps, and DFT finished it.", "The formation energy is relative to fcc Sr (ferromagnetic in r²SCAN, unlike the real metal; the moments lower that metal by about 8 meV per Sr atom), hcp Y (ferromagnetic in r²SCAN, unlike the real metal; the moments lower that metal by about 40 meV per Y atom), tetragonal In and O₂ molecules."]}, "run_times": {"this_property": ["r²SCAN single point (28 atoms, 24 k-points, spin-polarised): 6 s on 16 vCPUs (AMD EPYC).", "r²SCAN single point (28 atoms, 108 k-points): 46 s on 4 vCPUs (Intel Xeon Platinum 8259CL).", "r²SCAN relaxation (28 atoms, 24 k-points, 4 steps): 37 s on 4 vCPUs (Intel Xeon Platinum 8175M).", "r²SCAN single point with band energies (28 atoms, 24 k-points, bands at 71 k-points): 15 s on 16 vCPUs (Intel Xeon).", "r²SCAN single point with band energies, 2 runs (28 atoms, 24 k-points): 19 s (bands at 37 k-points) and 28 s (bands at 10 k-points) on 4 vCPUs.", "The learned potential PET-MAD, first guess at the structure, which DFT may not use (28 atoms): 13 s on 4 vCPUs (AMD EPYC).", "r²SCAN single point, 4 runs (28 atoms): from 15 s (32 k-points) to 29 s (20 k-points, spin-polarised) on 4 vCPUs (AMD EPYC), summing to 88 s.", "r²SCAN single point (28 atoms, 96 k-points): 11 s on 16 vCPUs (AMD EPYC).", "r²SCAN relaxation, 4 runs: from 7 s (28 atoms, 12 k-points, 6 steps) to 74 s (112 atoms, 2×2×2 k-mesh, 5 steps) on 16 vCPUs (AMD EPYC), summing to 98 s.", "r²SCAN single point with band energies, 2 runs: 15 s (28 atoms, 24 k-points, bands at 66 k-points) and 41 s (112 atoms, 1 k-point, bands at 5 k-points) on 16 vCPUs (AMD EPYC).", "r²SCAN single point with band energies, 3 runs (28 atoms): from 13 s (4 k-points, bands at 5 k-points) to 14 s (24 k-points, bands at 4 k-points) on 4 vCPUs (AMD EPYC), summing to 40 s.", "The learned potential PET-MAD, relaxations of the shaken end members, with the choice of their supercell (112 atoms): 59 s on 4 vCPUs (AMD EPYC).", "HSE06 single point with band energies, 4 runs (28 atoms, bands at 5 k-points): from 23 s (24 k-points) to 49 s (4 k-points) on 16 vCPUs (AMD EPYC), summing to 2.4 min.", "icet and the learned potential PET-MAD, search for a special quasirandom structure, and its relaxation to start DFT from (112 atoms): 57 s on 4 vCPUs (AMD EPYC).", "r²SCAN+SOC single point with band energies, 2 runs (28 atoms, 4 k-points, bands at 5 k-points): 11 to 12 s each on 16 vCPUs (AMD EPYC).", "HSE06 single point with unfolded bands (112 atoms, 1 k-point, bands at 4 k-points): 31 min on 16 vCPUs (AMD EPYC).", "Together these used 10 vCPU-hours.", "Its runs, timed or not, include those on its pure end members."]}}